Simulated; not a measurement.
{"property": "binding energies and charge levels of a defect pair", "host": "zinc-blende ZnTe", "formula": "ZnTe", "space_group": "F-43m", "defect": "Cl on a site of Te next to Cl on a site of Te", "symbol": "Cl_Te–Cl_Te", "method": "The defects' values and the gaps are calculated by DFT, and not measured. The main ones are the hybrid HSE06's, with r²SCAN's beside them where those were obtained. The program is the DFT code, a plane-wave PAW code, at 420 eV, with one mean-value k-point in each supercell. In every functional the cell is held at r²SCAN's lattice, and the host's sites and the distances between them are r²SCAN's. At each charge r²SCAN relaxed many starts in the small cell (sites, bonds made or broken, spins and random moves), and the best of those in the main cell. HSE06 then relaxed the best few at the charges that might be stable, with further starts where a carrier might settle on one atom. Charged cells have Kumagai and Oba's correction (Phys. Rev. B 89, 195205), by our own code, with the static permittivity. Band edges are the perfect crystal's in the same functional, a hybrid's from a coarse mesh plus r²SCAN's change to a fine one, and they aren't shifted to the measured gap. As a check of the size, r²SCAN's lowest structures were relaxed again in the large cell. There is no spin–orbit coupling, dispersion term or vibrational energy. Each run's spin is collinear and fixed. Open shells with no net spin were tried only on dangling bonds in a covalent crystal, or where some moments had turned over by themselves. Holes on separate anions were mostly tried only with parallel spins, so their net spin is undecided.", "known_error": "Against 60 measured levels of pairs, most of them in Si and none a deep one in an oxide, this method's HSE06 missed by 0.09 eV on average and by at most 0.42, so close levels or spins may be in the wrong order, and 14 of the 60 came out metastable or at or beyond a band's edge. Against 18 measured binding energies HSE06 missed by 0.21 eV on average and by at most 0.74, nearly always binding too strongly. Other functionals' values weren't checked against measurements. Levels in wide-gap oxides and nitrides are probably less sure, since they move with the share of exact exchange. The large cell moved about 95% of r²SCAN's levels and bindings by 0.09 eV or less, though it tends to move a layered host's further. Searching 61 defects again, with three times the random moves, found a lower state in HSE06 for 5 of them, by 0.2 to 0.5 eV, and at 7 of 183 stable charges.", "definitions": "The two parts are nearest neighbours of their kinds of site, and an interstitial lies beside its partner or on an atom beside it. A binding energy is the separate parts' energy less the pair's, so it's positive where they attract. At a fixed charge the parts share it in the cheapest way that their counted states allow, which may leave a hole (h⁺) or an electron (e⁻) to the crystal. At a given Fermi level each has its own stable charge, and electrons come and go at that level. A neutral defect is the lowest of its neutral state and its charged ones with their carriers given to the crystal, at the band's edge or self-trapped. Each charge has the lowest sites, shape and spin that were found for it, so a level may join states on unlike sites. Levels are thermodynamic. Stable charges, structures and unlabelled values are HSE06's. A level at or just beyond an edge is of a localised state, and may lie inside the real gap, above all where HSE06's is too narrow. Another functional's values are for the same charges, from its own valence band, and may lie outside its own gap. They're left out where no such state was obtained in it, or its lowest isn't counted. A state isn't counted if a carrier has over 30% of its weight spread on the far half of the atoms, so shallow, hydrogen-like levels are missing, and such a donor or acceptor shows as charged across the gap. Nor is one in which the host breaks down at an extreme charge, by joining its anions with more holes than the parts bring or by further atoms leaving their sites, though most that have a milder charge's shape do count, as do most pairs with v_O at +2. Such states weren't searched in full. A state's energy is its cell's less the perfect cell's, with its electrons exchanged at the valence band's top and no reservoir for its atoms. Its nearest atoms are in Å from its middle. An atom's moment is the spin in its share of the cell, which can be a neighbour's dangling bond's. A small v is a vacancy.", "notes_with_values_in_HSE06_unless_they_name_another_method": ["Some of these results are doubtful; see the notes after them."], "band_gap_eV": {"HSE06": 2.24, "r2SCAN": 1.79}, "binding_energies": {"at_fixed_charge": [{"reaction": "Cl_Te(+1) + Cl_Te(+1) → Cl_Te–Cl_Te(+2)", "binding_eV": {"HSE06": -0.22, "r2SCAN": -0.21, "r2SCAN_in_the_large_cell": -0.21}}, {"reaction": "Cl_Te(-1) + Cl_Te(+1) → Cl_Te–Cl_Te(0)", "binding_eV": {"HSE06": 0.84, "r2SCAN": 0.81, "r2SCAN_in_the_large_cell": 0.81}}, {"reaction": "Cl_Te(-1) + Cl_Te(-1) → Cl_Te–Cl_Te(-2)", "binding_eV": {"HSE06": 0.14, "r2SCAN": 0.14, "r2SCAN_in_the_large_cell": 0.13}}], "by_fermi_level_in_HSE06": [{"fermi_level": "the valence band's top", "reaction": "Cl_Te(+1) + Cl_Te(+1) → Cl_Te–Cl_Te(+2)", "binding_eV": {"HSE06": -0.22}}, {"fermi_level": "mid-gap", "reaction": "Cl_Te(+1) + Cl_Te(+1) → Cl_Te–Cl_Te(+2)", "binding_eV": {"HSE06": -0.22}}, {"fermi_level": "the conduction band's bottom", "reaction": "Cl_Te(-1) + Cl_Te(-1) → Cl_Te–Cl_Te(-2)", "binding_eV": {"HSE06": 0.14}}], "between_neutral_defects_in_HSE06": {"binding_eV": {"HSE06": 1.71}, "with_their_carriers_in_the_crystal": ["Cl_Te(+1)"]}, "further_apart_in_r2SCAN": {"charge": 2, "about": "Some pairings beyond nearest neighbours, on the nearest pair's kinds of site, each relaxed once at its spin, with no search. A negative energy means that it's bound more strongly.", "pairings": [{"sites_apart_Å": 6.11, "energy_above_the_nearest_pair_eV": {"r2SCAN": -0.02}}]}}, "stable_charges_in_HSE06": [2, 0, -2], "charge_transition_levels": [{"transition": "(+2/0)", "above_valence_band_eV": {"HSE06": 1.27, "r2SCAN": 0.93, "r2SCAN_in_the_large_cell": 0.93}, "below_conduction_band_in_HSE06_eV": 0.97}, {"transition": "(0/-2)", "above_valence_band_eV": {"HSE06": 2.15, "r2SCAN": 1.78, "r2SCAN_in_the_large_cell": 1.78}, "below_conduction_band_in_HSE06_eV": 0.09}], "levels_of_metastable_charges_between": [{"transition": "(+2/+1)", "above_valence_band_eV": {"HSE06": 1.59, "r2SCAN": 1.23}, "below_conduction_band_in_HSE06_eV": 0.65}, {"transition": "(+1/0)", "above_valence_band_eV": {"HSE06": 0.95, "r2SCAN": 0.63}, "below_conduction_band_in_HSE06_eV": 1.29}, {"transition": "(-1/-2)", "above_valence_band_eV": {"HSE06": 1.87, "r2SCAN": 1.52}, "below_conduction_band_in_HSE06_eV": 0.37}], "parts_alone": {"Cl_Te": {"stable_charges_in_HSE06": [1, -1], "charge_transition_levels": [{"transition": "(+1/-1)", "above_valence_band_eV": {"HSE06": 1.8, "r2SCAN": 1.45, "r2SCAN_in_the_large_cell": 1.44}, "below_conduction_band_in_HSE06_eV": 0.44}], "levels_of_metastable_charges_between": [{"transition": "(0/-1)", "above_valence_band_eV": {"HSE06": 1.27, "r2SCAN": 0.93, "r2SCAN_in_the_large_cell": 0.92}, "below_conduction_band_in_HSE06_eV": 0.96}]}}, "states": [{"method": "HSE06", "charge": 2, "stable_for_fermi_levels_eV": [0.0, 1.27], "net_spin_μB": 0, "structure": "One Cl lies 0.31 Å from a 4-fold site of Te, with 3 Zn at 2.45 to 2.67 Å. One Cl lies on a 4-fold site of Te, with 3 Zn at 2.46 to 2.67 Å. Those two atoms are 3.79 Å apart.", "energy_eV": {"HSE06": 11806.677}, "of_which_Kumagai_Oba_correction_eV": 0.251, "nearest_atoms": ["Cl 0.00 1.34 -1.34", "Cl 0.00 -1.34 1.34", "Zn 1.55 0.01 0.00", "Zn -1.44 -0.06 -3.09", "Zn -1.44 0.06 3.09", "Zn -1.44 -3.09 -0.06", "Zn -1.44 3.09 0.06", "Zn 1.95 -3.34 3.34", "Zn 1.95 3.35 -3.35"], "next_state_found": {"method": "HSE06", "higher_by_eV": {"HSE06": 0.08}, "net_spin_μB": 0, "structure": "One Cl lies on a 4-fold site of Te, with 3 Zn at 2.55 to 2.65 Å. One Cl lies on a 4-fold site of Te, with 2 Zn at 2.32 to 2.61 Å. Those two atoms are 4.59 Å apart."}}, {"method": "HSE06", "charge": 1, "stable_for_fermi_levels_eV": null, "net_spin_μB": 1, "structure": "One Cl lies 0.58 Å from a 4-fold site of Te, with 3 Zn at 2.49 to 2.55 Å. One Zn lies between the sites, with 1 Cl at 2.55 Å, 2 Te at 2.69 Å and 1 Zn at 2.80 Å. One Cl lies 0.36 Å from a 4-fold site of Te, with 3 Zn at 2.54 to 2.56 Å. A 4-fold site of Zn is empty, 2.80 Å from the Cl, 1.49 Å from the Zn and 3.01 Å from the Cl. Its largest moments, in μB, are 0.32 on Zn and 0.19 on Zn.", "energy_eV": {"HSE06": 11808.267}, "of_which_Kumagai_Oba_correction_eV": 0.026}, {"method": "HSE06", "charge": 0, "stable_for_fermi_levels_eV": [1.27, 2.15], "net_spin_μB": 0, "structure": "One Cl lies between the sites, with 3 Zn at 2.42 to 2.67 Å. One Zn lies between the sites, with 1 Zn at 2.40 Å, 1 Cl at 2.67 Å and 2 Te at 2.80 Å. One Cl lies 0.39 Å from a 4-fold site of Te, with 3 Zn at 2.54 to 2.55 Å. A 4-fold site of Te is empty, 1.01 Å from the Cl, 1.94 Å from the Zn and 4.64 Å from the Cl. A 4-fold site of Zn is empty, 2.83 Å from the Cl, 1.63 Å from the Zn and 3.04 Å from the Cl. The two empty sites are 2.65 Å apart.", "energy_eV": {"HSE06": 11809.216}, "of_which_Kumagai_Oba_correction_eV": 0, "nearest_atoms": ["Cl -1.28 0.71 -0.71", "Zn 1.39 0.72 -0.72", "Cl -0.71 -2.15 2.15", "Zn 1.34 2.42 -2.42", "Zn -2.16 2.63 0.48", "Zn -2.16 -0.48 -2.63", "Te 2.52 -1.81 -1.11", "Te 2.52 1.11 1.81", "Zn -2.03 -0.46 3.51", "Zn -2.03 -3.51 0.46", "Zn 1.01 -3.49 3.49", "Zn 4.12 -0.44 -2.71", "Zn 4.12 2.71 0.44", "Te -3.59 1.05 2.02", "Te -3.59 -2.02 -1.05"], "next_state_found": {"method": "HSE06", "higher_by_eV": {"HSE06": 0.14}, "net_spin_μB": 0, "structure": "One Cl lies 0.81 Å from a 4-fold site of Te, with 3 Zn at 2.40 to 2.86 Å. One Zn lies between the sites, with 1 Zn at 2.40 Å, 2 Te at 2.70 to 2.78 Å and 1 Cl at 2.86 Å. One Cl lies 0.41 Å from a 4-fold site of Te, with 4 Zn at 2.45 to 3.16 Å. A 4-fold site of Zn is empty, 2.98 Å from the Cl, 1.63 Å from the Zn and 5.43 Å from the Cl."}}, {"method": "HSE06", "charge": -1, "stable_for_fermi_levels_eV": null, "net_spin_μB": 1, "structure": "One Zn lies between the sites, with 2 Zn at 2.55 to 3.11 Å, 2 Te at 2.79 to 2.82 Å and 1 Cl at 2.93 Å. One Cl lies between the sites, with 3 Zn at 2.37 to 2.93 Å. One Zn lies between the sites, with 1 Cl at 2.40 Å, 2 Zn at 2.53 to 3.11 Å and 2 Te at 2.77 to 2.79 Å. One Cl lies 0.48 Å from a 4-fold site of Te, with 3 Zn at 2.44 to 2.79 Å. A 4-fold site of Zn is empty, 3.91 Å from the Zn, 2.29 Å from the Cl and 1.47 Å from the Zn. A 4-fold site of Zn is empty, 1.43 Å from the Zn, 3.09 Å from the Cl and 3.97 Å from the Zn. A 4-fold site of Te is empty, 1.84 Å from the Zn, 1.48 Å from the Cl and 1.87 Å from the Zn. Its largest moments, in μB, are 0.24 on Zn and 0.20 on Zn.", "energy_eV": {"HSE06": 11811.646}, "of_which_Kumagai_Oba_correction_eV": 0.177}, {"method": "HSE06", "charge": -2, "stable_for_fermi_levels_eV": [2.15, 2.24], "net_spin_μB": 0, "structure": "One Zn lies between the sites, with 1 Zn at 2.41 Å, 1 Cl at 2.66 Å and 2 Te at 2.81 to 2.82 Å. One Cl lies between the sites, with 3 Zn at 2.34 to 2.66 Å. One Cl lies 0.77 Å from a 4-fold site of Te, with 3 Zn at 2.37 to 2.95 Å. One Zn lies between the sites, with 1 Zn at 2.42 Å, 2 Te at 2.70 to 2.89 Å and 1 Cl at 2.95 Å. A 4-fold site of Zn is empty, 5.16 Å from the Zn, 5.82 Å from the Cl and 2.97 Å from the Cl. A 4-fold site of Te is empty, 1.91 Å from the Zn, 1.02 Å from the Cl and 4.99 Å from the Cl. A 4-fold site of Zn is empty, 1.53 Å from the Zn, 2.91 Å from the Cl and 5.46 Å from the Cl.", "energy_eV": {"HSE06": 11813.513}, "of_which_Kumagai_Oba_correction_eV": 0.548, "nearest_atoms": ["Zn -1.12 0.72 -1.67", "Cl 1.52 1.04 -1.76", "Cl 0.54 -2.59 2.03", "Zn 0.07 0.32 1.99", "Zn 2.47 2.82 -2.94", "Zn 2.18 -3.59 3.42", "Zn 1.92 0.05 0.45", "Zn -1.24 2.41 0.05", "Zn -0.90 -3.55 0.35", "Te 0.59 -1.73 -4.16", "Te -2.26 -1.77 4.78", "Te 0.66 1.12 4.70", "Te -2.31 1.19 -4.17", "Te -2.23 -1.81 -1.12", "Te -2.50 1.13 2.01", "Zn 2.22 2.75 3.34", "Te 3.86 1.16 -4.41", "Te 3.57 -1.76 -1.05", "Zn -3.88 -0.40 0.39", "Zn -3.90 2.77 -2.80"], "next_state_found": {"method": "HSE06", "higher_by_eV": {"HSE06": 0.05}, "net_spin_μB": 0, "structure": "One Zn lies between the sites, with 1 Zn at 2.41 Å, 2 Te at 2.68 to 2.84 Å and 1 Cl at 2.97 Å. One Zn lies between the sites, with 1 Zn at 2.42 Å, 2 Te at 2.70 to 2.74 Å and 1 Cl at 3.03 Å. One Cl lies 0.94 Å from a 4-fold site of Te, with 2 Zn at 2.29 to 2.44 Å. One Cl lies 0.81 Å from a 4-fold site of Te, with 3 Zn at 2.38 to 2.97 Å. A 4-fold site of Zn is empty, 1.74 Å from the Zn, 4.49 Å from the Zn and 5.62 Å from the Cl. A 4-fold site of Zn is empty, 3.14 Å from the Zn, 1.41 Å from the Zn and 3.16 Å from the Cl. The two empty sites are 4.32 Å apart."}}], "search": {"charges_tried": [-4, -3, -2, -1, 0, 1, 2, 3, 4], "r2SCAN_relaxations_in_the_small_cell": 353, "r2SCAN_relaxations_in_the_main_cell": 52, "HSE06_relaxations": 26}, "host_crystal": {"lattice": "relaxed in r²SCAN", "primitive_cell_Å": ["3.0569 -3.0569 0.0000", "-3.0569 0.0000 -3.0569", "3.0569 3.0569 0.0000"], "atoms_Å": ["Zn 0.0000 0.0000 0.0000", "Te 1.5284 -1.5284 -1.5284"], "static_permittivity_in_r2SCAN_xx_yy_zz": [10.5, 10.5, 10.5], "supercells": {"small": {"atoms": 64, "nearest_image_Å": 12.2}, "main": {"atoms": 216, "nearest_image_Å": 18.3, "matrix": [[-3, -6, -3], [-3, 0, 3], [-3, 0, -3]], "k_point": [0.23, -0.23, -0.25]}, "large": {"atoms": 384, "nearest_image_Å": 24.5}}}, "notes_on_the_results": {"notes_with_values_in_HSE06_unless_they_name_another_method": ["Cl_Te–Cl_Te(0) has more of the host's atoms off their sites than at +2, so its further carriers may be held by the rearranged host as much as by the defect.", "Cl_Te–Cl_Te(-2) has more of the host's atoms off their sites than at +2, so its further carriers may be held by the rearranged host as much as by the defect.", "Cl_Te(-1) has more of the host's atoms off their sites than at +1, so its further carriers may be held by the rearranged host as much as by the defect."]}, "run_times": ["search of many r²SCAN relaxations, four at a time, in the small cell, 11 runs (64 atoms): 946 to 3,726 s each on 16 vCPUs (AMD EPYC).", "r²SCAN relaxation, in the main cell, 54 runs: 6 to 21 s each on one H100.", "HSE06 band edges, in the primitive cell (2 atoms): 12 s on 32 vCPUs (AMD EPYC).", "r²SCAN band edges, in the primitive cell, 2 runs (2 atoms): 6 to 27 s each on 32 vCPUs (AMD EPYC).", "HSE06 relaxation, in the main cell, 27 runs: 19 to 137 s each on one H100.", "r²SCAN relaxation, in the large cell, 4 runs: 12 to 22 s each on one H100."]}